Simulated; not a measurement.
{"formula": "KNaCuP", "space_group": "P2_1/m", "property": "effective masses", "method": {"name": "r²SCAN without spin–orbit coupling or phonons, as the bare bands' conductivity masses, averaged over each edge's carriers at 300 K", "program": "The DFT code and BoltzTraP2 26.3.1", "known_error": "In our tests against HSE06 with spin–orbit coupling, r²SCAN's mean masses were 8% off for the electrons of 12 semiconductors and 13% off for the holes of nine, which were mostly too light."}, "notes": ["A carrier's mass is the harmonic mean over directions.", "The distance to the next band is the least at one k-point, among the states within 0.1 eV of the edge.", "Coordinates of k are in the reciprocal axes of the conventional cell."], "values": {"electron_mass_mₑ": 0.29, "electron_masses_by_direction_mₑ": {"along b": 0.13, "normal to the ab plane": 0.78, "along a": 0.95}, "electron_density_of_states_mass_mₑ": 0.44, "effective_density_of_conduction_states_at_300_K_per_cm3": 7.3e+18, "conduction_bottom_at": "Γ", "distance_to_the_next_conduction_band_eV": 0.79, "hole_mass_mₑ": 1.6, "hole_masses_by_direction_mₑ": {"along b": 0.89, "along c": 1.8, "normal to the bc plane": 4.4}, "hole_density_of_states_mass_mₑ": 2.7, "effective_density_of_valence_states_at_300_K_per_cm3": 1.1e+20, "valence_top_at": "zone-boundary point k = (0, 0, 0.5)", "distance_to_the_next_valence_band_eV": 0.0}, "structure": {"cell": {"a": 5.62, "b": 5.302, "c": 6.318, "beta": 105.66}, "sites": [["K", "2e", 0.4395, 0.25, 0.813], ["Na", "2e", 0.812, 0.25, 0.5101], ["Cu", "2a", 0, 0, 0], ["P", "2e", 0.208, 0.25, 0.2699]], "relaxed_in": "r²SCAN", "starting_structure": "a calculated one from the Open Quantum Materials Database"}, "ground_state": {"method": "r²SCAN", "program": "dft", "energy_above_hull_meV_per_atom": 13, "magnetic_order": "none"}, "notes_on_the_results": {"notes": ["The remaining notes are on the crystal's structure and ground state.", "At its size, the gap in r²SCAN is typically 20 to 40% too narrow, by our tests, and can be under half the real one."]}, "run_times": {"this_property": ["r²SCAN single point with band energies (8 atoms, 60 k-points, bands at 93 k-points): 16 s on 4 vCPUs (Intel Xeon).", "r²SCAN single point with band energies, 4 runs (8 atoms, 60 k-points): from 7 s (bands at 255 k-points) to 12 s (bands at 320 k-points) on 16 vCPUs (Intel Xeon), summing to 38 s.", "BoltzTraP2, band interpolation and Boltzmann transport (8 atoms, 3 bands, 599 irreducible k-points): 8 s on 4 vCPUs (AMD EPYC).", "Together these used 12 vCPU-minutes."]}}